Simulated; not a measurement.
{"formula": "Ca2RhBi2", "space_group": "C2/m", "property": "plasma frequency and Fermi velocity", "method": {"name": "r²SCAN+rVV10", "program": "The DFT code and BoltzTraP2 26.3.1", "known_error": "In our tests on 28 metals, its plasma frequencies missed the measured ones by 13% in the median and were mostly too high, most of all in the magnets Fe and FeSn, at 1.7 and 2.6 times the measured."}, "notes": ["BoltzTraP2 interpolated the bands from 614 irreducible k-points. The sums over the Fermi surface are at 300 K, without spin–orbit coupling. The plasma frequency is Drude's, unscreened. All electrons are taken to have one mean free path λ, which isn't calculated. Correlations that make electrons heavier are left out."], "structure": {"cell": {"a": 11.235, "b": 4.655, "c": 11.372, "beta": 116.59}, "sites": [["Ca", "4i", 0.0033, 0, 0.3368], ["Ca", "4i", 0.1813, 0, 0.1221], ["Rh", "4i", 0.2807, 0, 0.6599], ["Bi", "4i", 0.3398, 0, 0.4435], ["Bi", "4i", 0.4754, 0, 0.1273]], "relaxed_in": "r²SCAN+rVV10", "starting_structure": "a calculated one from the Alexandria database"}, "values": {"plasma_frequency_eV": 2.82, "rms_fermi_velocity_1e5_m_per_s": 3.66, "resistivity_times_mean_free_path_1e-16_ohm_m2": 25.6, "lowest_plasma_frequency_eV": 2.39, "highest_plasma_frequency_eV": 3.35, "resistivity_times_mean_free_path_along_best_axis_1e-16_ohm_m2": 20.9, "resistivity_times_mean_free_path_along_worst_axis_1e-16_ohm_m2": 33.2}, "ground_state": {"method": "r²SCAN+rVV10", "program": "dft", "energy_above_hull_meV_per_atom": 71, "magnetic_order": "none"}, "notes_on_the_results": {"notes": ["The plasma frequency is 3.35 eV along b, 2.63 at 3° from c and 2.39 at 3° from the normal to the bc plane, with a root mean square of 2.82. On their own k-mesh, these sums have 0.60 states per eV and atom at the Fermi level.", "The resistivity times λ is 20.9 × 10⁻¹⁶ Ω m² along b, 25.6 at 2° from c and 33.2 at 2° from the normal to the bc plane, with a harmonic mean of 25.6."]}, "run_times": {"this_property": ["r²SCAN+rVV10 single point with band energies, 5 runs (10 atoms, 200 k-points): from 15 s (bands at 82 k-points) to 34 s (bands at 614 k-points) on 16 vCPUs (AMD EPYC), summing to 2.1 min.", "BoltzTraP2, band interpolation and Boltzmann transport, 3 runs (10 atoms, 5 bands): from 3 s (82 irreducible k-points) to 4 s (614 irreducible k-points) on 4 vCPUs (AMD EPYC), summing to 10 s.", "Together these used 35 vCPU-minutes."]}}